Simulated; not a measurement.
{"material": "amorphous Co₇₇Ta₁₄P₉", "nominal_atomic_percent": {"Co": 77.0, "P": 9.0, "Ta": 14.0}, "how_its_cells_were_made": "The learned potential PET-OMat-S 1.0 cooled 4 melts of about 100 atoms (starting temperature 2100 to 2300 K) at 23 to 25 K/ps, with its pressure corrected to DFT's, to 45% of their starting temperature, and then to 300 K in a few ps. VASP, in r²SCAN at one k-point, with collinear spin from a ferromagnetic start, then relaxed each glass's atoms and volume at 0 K. So fast a quench leaves more disorder than a real glass has, and the composition may really crystallise or unmix.", "cell": "Number 4 of 4. One cell's values scatter about the glass's.", "atoms_in_the_cell": {"Co": 77, "P": 9, "Ta": 14}, "structure": {"method": "A learned potential's quench, relaxed in r²SCAN by VASP.", "cubic_cell_side_angstrom": 10.561, "positions_angstrom": {"Co": [[9.72, 9.06, 9.4], [10.28, 5.21, 8.12], [9.29, 3.02, 7.69], [4.88, 4.88, 7.73], [10.17, 3.28, 9.97], [1.08, 8.74, 5.1], [1.64, 1.55, 10.24], [2.34, 4.88, 4.76], [5.19, 7.92, 5.03], [7.61, 0.67, 1.48], [0.55, 7.39, 8.55], [5.92, 10.25, 4.89], [2.03, 8.34, 7.15], [7.17, 7.05, 9.77], [7.31, 3.0, 3.13], [1.8, 2.59, 4.37], [7.9, 4.52, 0.44], [9.84, 0.46, 2.71], [7.16, 9.15, 0.43], [7.48, 9.08, 8.33], [6.12, 2.12, 5.32], [1.49, 9.77, 9.08], [0.67, 4.51, 2.75], [0.32, 4.0, 6.15], [7.93, 2.33, 9.79], [4.28, 4.24, 1.34], [4.31, 7.43, 7.25], [5.03, 0.18, 1.06], [0.25, 8.78, 2.9], [10.24, 1.44, 5.82], [3.43, 1.8, 2.24], [3.8, 1.29, 4.78], [4.46, 6.36, 3.17], [1.97, 3.67, 0.52], [9.76, 9.97, 4.84], [5.26, 8.66, 9.71], [1.51, 0.26, 3.93], [1.07, 5.6, 10.05], [6.36, 4.45, 6.03], [6.66, 2.71, 7.67], [8.99, 2.63, 1.54], [5.14, 6.57, 0.82], [10.18, 9.24, 7.06], [8.89, 7.29, 7.88], [8.66, 5.76, 6.12], [3.89, 10.24, 3.17], [3.47, 5.0, 9.78], [8.13, 9.2, 3.08], [1.15, 6.68, 3.82], [6.05, 2.51, 1.16], [3.74, 3.23, 6.29], [6.59, 6.83, 7.19], [9.99, 2.61, 3.73], [2.87, 7.17, 5.31], [8.78, 4.86, 2.86], [9.45, 6.62, 10.16], [3.48, 9.55, 5.49], [9.98, 0.85, 0.31], [4.5, 5.64, 5.57], [6.34, 4.97, 2.11], [0.86, 2.11, 1.9], [9.3, 7.22, 4.06], [1.67, 0.09, 6.53], [10.46, 6.71, 1.86], [5.79, 1.14, 3.1], [9.47, 9.21, 1.1], [1.46, 3.48, 8.56], [0.93, 8.07, 0.34], [0.32, 6.73, 6.2], [3.75, 9.71, 8.01], [5.82, 4.01, 9.94], [2.69, 8.37, 3.32], [3.57, 8.66, 1.04], [4.9, 0.91, 6.86], [8.01, 0.89, 4.15], [3.97, 2.26, 10.45], [2.88, 1.42, 8.19]], "P": [[5.25, 6.37, 9.14], [1.69, 2.37, 6.6], [10.15, 5.18, 4.52], [2.63, 3.79, 2.68], [4.55, 2.85, 8.39], [5.72, 9.33, 7.03], [3.44, 10.45, 10.07], [10.03, 4.77, 0.96], [8.25, 0.15, 9.61]], "Ta": [[2.97, 7.51, 9.51], [5.82, 0.66, 9.26], [5.7, 8.62, 2.57], [8.37, 3.31, 5.46], [6.86, 6.1, 4.3], [7.79, 8.5, 5.64], [10.49, 1.07, 8.4], [7.94, 6.97, 1.66], [2.33, 5.52, 7.35], [2.51, 6.27, 1.59], [4.82, 3.7, 3.9], [7.87, 0.66, 6.84], [1.71, 10.26, 1.43], [7.77, 4.86, 8.46]]}}, "density": {"method": "The volume that VASP's r²SCAN gave after the learned potential's quench.", "known_error": "Against 31 measured amorphous metals it was 3% high on average, and its root-mean-square error in a change was 9%.", "g_per_cm3": 10.4}}